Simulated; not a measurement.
{"formula": "Yb2Cu3(TeO3)4Cl4", "space_group": "P-1", "property": "relaxed structure and formation energy", "method": {"name": "r²SCAN+U+rVV10 (U = 3 eV on Cu)", "program": "dft", "known_error": "On oxides, oxysalts and halides of mono- and divalent Cu in our tests, each left out of the fit of its elements' energies, it missed measured formation enthalpies by 0.02 eV per atom on average."}, "notes": ["The values with spin–orbit coupling rest on a further run, with no atom moved and the spins started along c. All the others leave it out.", "The hull is built from a list of measured and predicted phases of these elements, in the same method. Most of those were relaxed by a learned potential and then loosely by DFT, which in a few left the potential's cell as it was.", "The energies of the metals with a U, and of O₂, F₂ and Cl₂, each have a shift that is fitted to measured formation enthalpies.", "A label such as Cu1 counts that element's sites, in the structure's order.", "Our list of phases has no other structure of this formula, so none was compared.", "r²SCAN binds trivalent Yb too weakly, by about 0.6 eV for each Yb atom beyond its usual error, and divalent YbCl₂ by 0.4, in our tests against measurement. It also puts Yb's filled 4f levels too high, which narrows the gap of a compound of divalent Yb or closes it.", "Its gap is called direct or indirect in the zone of the magnetic cell, which is twice as large as the crystal's primitive cell and folds its bands.", "Beside the open 4f shell of trivalent Ce, Eu or Yb, the gap in r²SCAN+U+rVV10 usually opens at the 4f levels, and was 4 to 8 times too narrow in our tests on five oxides.", "r²SCAN+U+rVV10 can choose the wrong magnetic order, or give one to a crystal that really has none."], "caution": "Some of these results are doubtful; see the notes after them.", "structure": {"cell": {"a": 5.433, "b": 8.098, "c": 9.118, "alpha": 82.61, "beta": 91.68, "gamma": 77.81}, "sites": [["Yb", "2i", 0.3066, 0.3297, 0.0082], ["Cu", "1a", 0, 0, 0], ["Cu", "2i", 0.3983, 0.0929, 0.7031], ["Te", "2i", 0.1774, 0.6776, 0.2482], ["Te", "2i", 0.1923, 0.7354, 0.7441], ["Cl", "2i", 0.2405, 0.9599, 0.4175], ["Cl", "2i", 0.2699, 0.3537, 0.5616], ["O", "2i", 0.0311, 0.1824, 0.1133], ["O", "2i", 0.0678, 0.5221, 0.1354], ["O", "2i", 0.1227, 0.1551, 0.835], ["O", "2i", 0.3677, 0.7923, 0.1163], ["O", "2i", 0.4068, 0.551, 0.8642], ["O", "2i", 0.4392, 0.8575, 0.7898]], "relaxed_in": "r²SCAN+U+rVV10 (U = 3 eV on Cu)", "before_relaxation": {"source": "a calculated one from the Materials Project", "space_group": "P-1", "cell": {"a": 5.569, "b": 8.122, "c": 9.725, "alpha": 80, "beta": 88.06, "gamma": 75.12}, "sites": [["Yb", "2i", 0.3105, 0.3295, 0.0099], ["Cu", "1a", 0, 0, 0], ["Cu", "2i", 0.3964, 0.0964, 0.699], ["Te", "2i", 0.172, 0.6633, 0.2353], ["Te", "2i", 0.1981, 0.7427, 0.7559], ["Cl", "2i", 0.2533, 0.9547, 0.4187], ["Cl", "2i", 0.2786, 0.3562, 0.5748], ["O", "2i", 0.0297, 0.1747, 0.1054], ["O", "2i", 0.0526, 0.5197, 0.1373], ["O", "2i", 0.1318, 0.1453, 0.821], ["O", "2i", 0.3249, 0.8052, 0.1015], ["O", "2i", 0.4261, 0.551, 0.8585], ["O", "2i", 0.4468, 0.864, 0.7806]]}}, "values": {"formation_energy_eV_per_atom": -1.599, "energy_above_hull_meV_per_atom": 0, "band_gap_eV": 0.72, "gap_is_direct": true, "least_direct_gap_eV": 0.72, "density_g_per_cm3": 5.91, "volume_Å3_per_atom": 15.53, "magnetic_order": "antiferromagnetic", "kind_of_order_is_decided_in_this_method": true, "net_moment_μB_per_formula_unit": 0.0, "formation_energy_with_spin_orbit_eV_per_atom": -1.599, "band_gap_with_spin_orbit_eV": 0.75, "dimensions_of_bonding": 2, "is_polar": false, "nearest_neighbours_Å": {"Te–O": 1.89, "Cu–O": 1.93, "Yb–O": 2.25, "Cu–Cl": 2.27}, "neighbours": {"Yb": "8 O at 2.25 to 2.56 Å", "Cu1": "6 O (2 at 1.94, 2 at 2.05 and 2 at 2.44 Å)", "Cu2": "3 O (1 at 1.93, 1 at 1.97 and 1 at 2.44 Å, the nearest two 89° apart) and 3 Cl (1 at 2.27, 1 at 2.29 and 1 at 3.11 Å)", "Te1 and Te2": "3 O at 1.89 to 1.95 Å [TeO₃ trigonal pyramid]", "Cl1": "2 Cu at 2.27 and 3.11 Å (104° apart)", "Cl2": "1 Cu at 2.29 Å", "O1 and O6": "1 Te at 1.89 Å, 1 Cu at 1.93 to 1.94 Å (Te–O–Cu 119 to 125°) and 1 Yb at 2.26 to 2.42 Å", "O2 and O5": "1 Te at 1.89 to 1.90 Å and 2 Yb at 2.25 to 2.39 Å", "O3": "1 Te at 1.95 Å, 2 Cu at 1.97 and 2.05 Å and 1 Yb at 2.56 Å", "O4": "1 Te at 1.89 Å, 1 Yb at 2.25 Å and 2 Cu at 2.44 Å"}, "shortest_distances_of_other_pairs_Å": {"Cu–Te": 3.19, "Yb–Cu": 3.44, "Cu–Cu": 3.62, "Yb–Yb": 3.8}, "lowest_mixture_of_other_formulas": [{"formula": "Yb2Te4O11", "space_group": "C2/c", "share_of_atoms": 0.371, "formation_energy_eV_per_atom": -1.953, "structure_is_from": "the Materials Project"}, {"formula": "Cu4Te5O12Cl4", "space_group": "P4/n", "share_of_atoms": 0.273, "formation_energy_eV_per_atom": -1.031, "structure_is_from": "the Materials Project"}, {"formula": "Yb2TeO6", "space_group": "P321", "share_of_atoms": 0.164, "formation_energy_eV_per_atom": -2.632, "structure_is_from": "the Materials Project"}, {"formula": "CuCl2", "space_group": "C2/m", "share_of_atoms": 0.12, "formation_energy_eV_per_atom": -0.754, "structure_is_from": "the Materials Project"}, {"formula": "CuCl", "space_group": "F-43m", "share_of_atoms": 0.073, "formation_energy_eV_per_atom": -0.718, "structure_is_from": "the Materials Project"}], "energy_above_that_mixture_meV_per_atom": -20}, "notes_on_the_results": {"notes": ["One compound that might be among its lowest competing phases, Yb₃Cu₃(TeO₃)₄Cl₆ (from the Materials Project, space group P2/c, with 56 atoms in its primitive cell), went uncalculated, so the energy above the hull may be too low.", "DFT reaches this structure both by itself and after a learned potential has taken the relaxation's first steps. No distortion of lower symmetry was looked for, except any that an order of spins or orbitals brings, so the crystal may be unstable against one.", "Through its 8 O, Yb shares edges with 2 Yb, 2 Cu and 2 Te, and corners with 2 Cu and 4 Te. Through its 6 O, Cu1 shares edges with 2 Yb and 2 Te, and corners with 2 Yb, 4 Cu (Cu–O–Cu 113 to 128°) and 2 Te. Through its 3 Cl and 3 O, Cu2 shares edges with 1 Yb and 1 Cu, and corners with 1 Yb, 2 Cu (Cu–O–Cu 113 to 128°) and 3 Te. Through its 3 O, Te1 shares edges with 1 Yb and 1 Cu, and corners with 2 Yb and 2 Cu. Through its 3 O, Te2 shares an edge with 1 Yb, and corners with 2 Yb and 2 Cu.", "The strongest bonds, judged by their lengths, form layers, and the shortest contact between those is Cl–Cl at 3.05 Å.", "The formation energy is relative to fcc Yb, Cu's fitted energy, trigonal Te, Cl₂'s fitted energy and O₂'s fitted energy.", "Occupations of the d shells' natural orbitals, out of 1 for each spin, with U = 3 eV on Cu: Cu1, majority 1.00 × 3, 0.99 × 2 and minority 1.00 × 3, 0.99, 0.31; Cu2, majority 1.00 × 3, 0.99 × 2 and minority 1.00 × 3, 0.99, 0.39.", "The electrons with a U may settle in several states, and this is the lowest that a search found in this cell."]}, "run_times": {"relaxation_and_ground_state": ["The learned potential PET-MAD, first guess at the structure, which DFT may not use (25 atoms): 23 s on 4 vCPUs (AMD EPYC).", "r²SCAN+U+rVV10 single point, 57 runs: from 79 s (25 atoms, 60 k-points, spin-polarised, light settings) to 18 min (50 atoms, 36 k-points, spin-polarised, light settings) on 16 vCPUs (AMD EPYC), summing to 3.7 h.", "r²SCAN+U+rVV10 single point (50 atoms, 30 k-points, spin-polarised, light settings): 8.8 min on 32 vCPUs (AMD EPYC).", "r²SCAN+U+rVV10 search for the lowest filling of the orbitals, 2 runs (25 atoms, 8 k-points, spin-polarised, light settings): 2.5 to 4.9 min each on 4 vCPUs (AMD EPYC).", "r²SCAN+U+rVV10 search for the lowest filling of the orbitals (50 atoms, 6 k-points, spin-polarised, light settings): 2.7 min on 16 vCPUs (AMD EPYC).", "r²SCAN+U+rVV10 relaxation, with its SCF unconverged, 2 runs (25 atoms, 96 k-points, spin-polarised): 13 to 15 min each on 16 vCPUs.", "r²SCAN+U+rVV10 relaxation, 2 runs (25 atoms, 96 k-points, spin-polarised): 36 min (6 steps) and 63 min (15 steps) on 32 vCPUs (AMD EPYC).", "r²SCAN+U+rVV10 relaxation, 8 runs (spin-polarised): from 2.2 min (25 atoms, 30 k-points, 2 steps) to 25 min (50 atoms, 48 k-points, 8 steps) on 16 vCPUs (AMD EPYC), summing to 1.7 h.", "r²SCAN+U+rVV10 single point, with its SCF unconverged (50 atoms, 30 k-points, spin-polarised, light settings): 14 min on 16 vCPUs (AMD EPYC).", "r²SCAN+U+rVV10 single point with band energies, 3 runs (50 atoms, spin-polarised): from 4.6 min (18 k-points, bands at 18 k-points) to 21 min (48 k-points, bands at 52 k-points) on 16 vCPUs (AMD EPYC), summing to 42 min.", "r²SCAN+U+rVV10+SOC single point with band energies (50 atoms, 18 k-points, bands at 18 k-points): 30 min on 32 vCPUs (AMD EPYC).", "Together these used 183 vCPU-hours."]}}